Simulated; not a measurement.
{"formula": "Sm3Au3Bi4", "space_group": "I-43d", "property": "lattice thermal conductivity", "of": {"temperature_K": 600}, "method": {"name": "the phonons' Boltzmann equation with three-phonon, four-phonon and isotope scattering, and wave-like tunnelling between branches, on forces from r²SCAN+rVV10", "program": "Our DFT code, phono3py 4.13 and FourPhonon 1.3, with our own scripts for the force constants and the isotopes' scattering", "known_error": "In our test of r²SCAN near 300 K on 44 crystals that are bonded in three dimensions, it lay typically 13% above single crystals' measured values and 50% above polycrystals', and one in ten was off by a factor of 2. Our tests used an earlier version of our scripts."}, "notes": ["The crystal is taken as perfectly ordered, and any mixing of its elements on one kind of site, as in a solid solution, would usually lower the conductivity, and greatly if their masses differ widely.", "The conductivity is a mean over directions, for the perfect lattice as it is at 0 K, whether or not that survives to this temperature.", "The force constants were fitted to the forces in 50 randomly displaced supercells, with Born charges found by perturbation theory in our DFT code with r²SCAN.", "The strongest bonds set the cubic forces' share, which says little of a loosely held atom.", "The carriers' medians are weighted by the heat that each mode carries, and that of the free path needn't be the product of the other two. These medians follow whichever modes still carry the heat, so more scattering can raise them.", "Branches are counted from the lowest at each wavevector.", "The phonons' mesh has 343 wavevectors, and a listed mode's share of the heat is that of all its equivalent wavevectors together. The modes nearest Γ also stand for the longer waves that the mesh misses, so their shares, and those of the lowest frequencies, depend on the mesh.", "Tunnelling between branches is in the conductivity, and is left out of the shares of the heat and of the medians.", "The 4f levels of Sm, which scatter phonons and hold heat in a real crystal, are left out.", "Wavevectors q are in the reciprocal axes of the conventional cell.", "The vibrations are calculated without spin–orbit coupling, which can shift them with such heavy atoms.", "Our tests of these vibrations against measurement had no crystal with a partly filled 4f shell in the core.", "The remaining notes are on the crystal's structure and ground state.", "Sm is calculated as trivalent, with its 4f electrons held in the core, so their moment and levels are left out. Its PAW file is pslibrary's, regenerated with an added f projector that was set by agreement with VASP.", "Sm's empty 4f level may really lie below the conduction band, and narrow the gap.", "The ground state leaves out spin–orbit coupling, which may narrow or close its gap.", "Without spin–orbit coupling, the gap in r²SCAN+rVV10 of a compound of Pb, Bi or Po can be far wider than the real one, as it is in PbTe and Bi₂Te₃."], "caution": "The crystal's structure or ground state is in some doubt; see the notes after the results.", "values": {"conductivity_W_per_m_K": 0.76, "isotopically_pure_conductivity_W_per_m_K": 0.76, "conductivity_in_100_nm_grains_W_per_m_K": 0.59, "frequency_below_which_heat_is_carried_in_100_nm_grains_cm-1": {"50%": 28, "90%": 73}, "percent_of_heat_by_the_lowest_three_branches_in_100_nm_grains": 78, "lattice_thermal_diffusivity_mm2_per_s": 0.48, "isochoric_heat_capacity_MJ_per_m3_K": 1.58, "heat_carriers": {"median_free_path_nm": null, "median_speed_km_per_s": 1.6, "median_lifetime_ps": null, "percent_of_heat_capacity_that_carries_half_the_heat": null}, "frequency_below_which_heat_is_carried_cm-1": {"50%": 22, "90%": 56}, "percent_of_heat_by_frequency_cm-1": {"0 to 20": 30, "20 to 30": 33, "30 to 40": 20, "40 to 50": 5, "50 to 60": 3, "60 to 70": 1, "70 to 80": 2, "80 to 90": 1, "over 90": 5}, "percent_of_heat_by_branch": {"1": 30, "2": 23, "3": 30, "4": 1, "5": 1, "6": 1, "7 to 60": 14}, "modes_that_carry_the_most_heat": [{"branch": 3, "at": "q = (1/7, 1/7, 0)", "equivalent_wavevectors": 12, "frequency_cm-1": 22, "speed_km_per_s": 3.2, "lifetime_ps": null, "percent_of_heat": null}, {"branch": 1, "at": "q = (1/7, 1/7, 0)", "equivalent_wavevectors": 12, "frequency_cm-1": 12, "speed_km_per_s": 1.7, "lifetime_ps": null, "percent_of_heat": null}, {"branch": 2, "at": "q = (1/7, 1/7, 0)", "equivalent_wavevectors": 12, "frequency_cm-1": 13, "speed_km_per_s": 1.8, "lifetime_ps": null, "percent_of_heat": null}, {"branch": 3, "at": "q = (2/7, 1/7, 1/7)", "equivalent_wavevectors": 24, "frequency_cm-1": 37, "speed_km_per_s": 2.7, "lifetime_ps": null, "percent_of_heat": null}, {"branch": 3, "at": "q = (2/7, 0, 0)", "equivalent_wavevectors": 6, "frequency_cm-1": 30, "speed_km_per_s": 3.0, "lifetime_ps": null, "percent_of_heat": null}, {"branch": 1, "at": "q = (2/7, 1/7, 1/7)", "equivalent_wavevectors": 24, "frequency_cm-1": 20, "speed_km_per_s": 1.6, "lifetime_ps": null, "percent_of_heat": null}, {"branch": 2, "at": "q = (2/7, 1/7, 1/7)", "equivalent_wavevectors": 24, "frequency_cm-1": 20, "speed_km_per_s": 1.6, "lifetime_ps": null, "percent_of_heat": null}, {"branch": 1, "at": "q = (3/7, 2/7, 1/7)", "equivalent_wavevectors": 48, "frequency_cm-1": 28, "speed_km_per_s": 1.3, "lifetime_ps": null, "percent_of_heat": null}], "heat_capacity_weighted_anharmonic_linewidth_percent_of_frequency": 3.5, "cubic_forces_at_classical_thermal_displacements_percent_of_harmonic": 28, "four_phonon_percent_of_heat_carrying_phonons_scattering": 8, "tunnelling_percent_of_conductivity": 20}, "structure": {"cell": {"a": 10.136}, "sites": [["Sm", "12a", 0.375, 0, 0.25], ["Au", "12b", 0.875, 0, 0.25], ["Bi", "16c", 0.0896, 0.0896, 0.0896]], "relaxed_in": "r²SCAN+rVV10", "starting_structure": "a calculated one from the Materials Project"}, "ground_state": {"method": "r²SCAN+rVV10", "program": "our DFT code", "energy_above_hull_meV_per_atom": 0, "magnetic_order_without_4f_moments": "none"}, "notes_on_the_results": {"notes": ["The isotopes' scattering is by Tamura's formula, with each atom's density of modes from our own sum over 16,666 wavevectors, in place of phono3py's widths. The Boltzmann equation's time includes two further solutions that were made as checks.", "The conductivity may not be converged, since the mesh of phonons has only 343 wavevectors.", "In a piezoelectric crystal single modes' lifetimes are sensitive to the dynamical quadrupoles, which are left out. So the listed modes have no lifetimes or shares of the heat, and only the speed is given for the carriers.", "The conductivity would be 8% higher without four-phonon scattering, and unchanged in the relaxation-time approximation.", "Our own correction for the longest sound waves, which phono3py's mesh samples poorly, gives 16% of the conductivity.", "The grains' walls are taken to scatter every phonon. The conductivity in grains includes 0.15 W/(m K) of tunnelling, which was calculated again with the walls' scattering added to the modes' widths.", "Tunnelling isn't calculated again for the mean values without four-phonon scattering and with one isotope of each element, but is held at 0.15 W/(m K).", "By the fitted force constants, the lowest optical mode at Γ is 44 cm⁻¹, with 56% of its kinetic energy on Au, 25% on Bi and 19% on Sm; and the lowest mode of the waves that double the cell, at N, is 34 cm⁻¹, moving the atoms mostly across the wavevector, with 40% of its kinetic energy on Au, 36% on Bi and 23% on Sm. Under 40 cm⁻¹ the fit can be off by tens of cm⁻¹, and can hide a weak instability. A mode can be low because its atoms are heavy, so these shares needn't show which atom is held most loosely.", "A separate calculation of its harmonic spectrum, by frozen waves, found no imaginary mode at its own wavevectors.", "The remaining notes are on the crystal's structure and ground state.", "A further run in VASP shows that spin–orbit coupling may open, close or invert a gap in the ground state."]}, "run_times": {"this_property": ["Drawing of randomly displaced supercells: 1 s on 4 vCPUs (AMD EPYC).", "Our DFT code, r²SCAN+rVV10 single point, 54 runs: from 13 s (60 atoms, 4 k-points) to 2.1 min (100 atoms, 12 k-points) on 16 vCPUs, summing to 34 min.", "Our DFT code, r²SCAN DFPT permittivity and Born charges with their ground state (20 atoms, 5×5×5 k-mesh, 10×10×10 k-mesh for the field's response in a reduced basis): 9.5 min on 16 vCPUs (AMD EPYC).", "phono3py and FourPhonon, phonon Boltzmann transport with three-phonon scattering and randomly sampled four-phonon processes, after a fit of force constants to given forces (20 atoms, 343 three-phonon q-points): 3.0 min on 16 vCPUs (AMD EPYC).", "Together these used 12 vCPU-hours."]}}